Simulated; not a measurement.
{"formula": "CaZn2As2", "space_group": "P-3m1", "property": "point defect", "of": {"defect": "Zn on As's site"}, "method": {"name": "r²SCAN supercell at one k-point, searched from several starting structures in PBEsol, corrected for its size, and set against HSE06's band edges", "program": "VASP 6.6.1, with our DFT code for the band edges and the permittivity, and pydefect 0.10.1 for the correction", "known_error": "This sort of defect wasn't checked systematically, but donors' levels deeper than 0.1 eV were 0.4 eV from measured ones on average, and anion vacancies' 0.6 eV; formation energies were 0.5 eV off for Schottky and Frenkel pairs, nearly all in halides, and a like calculation of neutral oxygen vacancies was 0.8 eV off."}, "notes": ["Charges from +1 to −3 were calculated, in a supercell of 50 atoms whose images lie 10.0 Å apart. There, at one mean-value k-point, away from Γ, VASP relaxed 16 defect structures with PBEsol, and then, with r²SCAN, the best at each charge that the defect held. A relaxation stops, often at its first step in the second functional, once it is predicted to gain under 4 meV more in the first or 8 meV in the second, and that gain is counted. One that runs out of steps may have up to 50 meV left. The size correction (after Kumagai and Oba) uses a static permittivity of 18 to 21 by axis."], "caution": "Some of these results are doubtful; see the notes after them.", "structure": {"cell": {"a": 4.146, "c": 6.99}, "sites": [["Ca", "1a", 0, 0, 0], ["Zn", "2d", "1/3", "2/3", 0.3691], ["As", "2d", "1/3", "2/3", 0.7404]], "relaxed_in": "r²SCAN", "starting_structure": "a measured one from the Crystallography Open Database"}, "values": {"host_band_gap_eV": 1.28, "stable_charges": [1, 0, -1, -2, -3], "transition_levels": [{"charges": "+1/0", "above_valence_band_eV": 0.32, "below_conduction_band_eV": 0.97}, {"charges": "0/-1", "above_valence_band_eV": 0.56, "below_conduction_band_eV": 0.72}, {"charges": "-1/-2", "above_valence_band_eV": 0.93, "below_conduction_band_eV": 0.36}, {"charges": "-2/-3", "above_valence_band_eV": 1.22, "below_conduction_band_eV": 0.07}], "formation_energy_with_fermi_level_at_valence_band_top_eV": {"+1": 1.86, "0": 2.18, "-1": 2.74, "-2": 3.66, "-3": 4.88}, "formation_energy_with_fermi_level_in_mid_gap_eV": 2.09, "growth_for_these_energies": {"favours_the_defect": "most", "chemical_potentials_from_elements_at_0_K_eV": {"Zn": -0.07, "As": -1.02}, "in_equilibrium_with": ["solid Ca₄Zn₅₁ from the Materials Project", "solid Ca₂ZnAs₂ (structure by analogy)"]}, "opposite_growth": {"chemical_potentials_from_elements_at_0_K_eV": {"Zn": -0.67, "As": 0.0}, "in_equilibrium_with": ["solid CaAs₃ from the Materials Project", "solid ZnAs₂ from the Materials Project"], "adds_to_formation_energy_eV": 1.62}, "unpaired_electrons": {"+1": 0, "0": 1, "-1": null, "-2": 1, "-3": 0}, "capture_of_a_carrier": {"charge_before": 0, "captures": "electron", "zero_phonon_line_eV": 0.72, "relaxation_energy_eV": 0.23, "mean_phonon_energy_meV": 21, "huang_rhys_factor": 11.0, "classical_barrier_to_nonradiative_capture_eV": 0.27, "emission_peak_if_radiative_eV": 0.5, "emission_width_at_300_K_eV": 0.26}}, "ground_state": {"method": "r²SCAN", "program": "our DFT code", "energy_above_hull_meV_per_atom": 0, "magnetic_order": "none"}, "notes_on_the_results": {"notes": ["Aligned by the mean electrostatic potential, HSE06's valence-band top lies 0.18 eV below r²SCAN's, and its conduction-band bottom 0.24 eV above r²SCAN's, whose gap is 0.87 eV with the supercell's settings. Unless it is said below, a deep level stays put while those edges move, so its depth changes by that edge's shift.", "At a charge of −3, it has 4 Zn at 2.36 to 2.48 Å and 3 Ca at 2.82 to 2.86 Å, where As had 4 Zn at 2.51 to 2.60 Å and 3 Ca at 3.00 Å. At a charge of −2, with one unpaired electron and 37% of the atoms' spin on two Zn, it has 4 Zn at 2.36 to 2.52 Å and 3 Ca at 2.90 to 2.95 Å, where As had 4 Zn at 2.51 to 2.60 Å and 3 Ca at 3.00 Å. At a charge of −1, it has 4 Zn at 2.38 to 2.55 Å and 3 Ca at 2.97 to 3.12 Å, where As had 4 Zn at 2.51 to 2.60 Å and 3 Ca at 3.00 Å. At a charge of 0, with one unpaired electron and 34% of the atoms' spin on two Zn, it has 4 Zn at 2.41 to 2.55 Å and 3 Ca at 3.04 to 3.20 Å, where As had 4 Zn at 2.51 to 2.60 Å and 3 Ca at 3.00 Å. At a charge of +1, it has 4 Zn at 2.42 to 2.62 Å and 3 Ca at 3.10 to 3.35 Å, where As had 4 Zn at 2.51 to 2.60 Å and 3 Ca at 3.00 Å.", "At a charge of 0 the defect can capture an electron from the conduction-band bottom, which frees 0.72 eV. The atoms then move, by 3.0 amu^½ Å in mass-weighted distance, and give 0.23 eV to phonons, so the emission peaks at 0.50 eV. Of that relaxation, 0.06 eV is the correction for the cell's size, mostly for the ions' polarisation beyond it. The motion and its forces are only those within the cell. By the forces that set off that motion, the phonons' mean energy is 21 meV, and so the Huang–Rhys factor is 11. That makes the band 0.16 eV wide at half its height in the cold, and 0.26 eV at 300 K. The two states' parabolas cross 0.27 eV up, which is the classical barrier to capture without light. Any error in HSE06's gap passes into these energies. Stiff modes rule the phonons' mean energy, so the Huang–Rhys factor is a lower bound. In our tests in GaN, this method's emission peaks were 0.15 to 0.9 eV too low.", "The spin isn't settled, since with two unpaired electrons the charge of −1 lies only about 0.10 eV higher than with none. That near the conduction-band bottom, and at so high a charge, (−2/−3) may not lie in the gap at all, given the error of the correction for the cell's size.", "The level (−2/−3) lies inside r²SCAN's own conduction band, and would leave the gap if it moved with that edge to HSE06's. Each charge's spin was chosen at a k-point that splits degenerate levels, and in PBEsol unless another came close there, so a higher one may be the true one. Only the nearest neighbours are listed, so longer bonds may be left out.", "The remaining notes are on the crystal's structure and ground state.", "At its size, the gap in r²SCAN is typically 20 to 40% too narrow, by our tests, and can be under half the real one."]}, "run_times": {"this_property": ["Our DFT code, r²SCAN single point (5 atoms, 144 k-points): 6 s on 4 vCPUs (AMD EPYC).", "Our DFT code, HSE06 single point with band energies (5 atoms, 196 k-points, bands at 1 k-point): 22 s on 16 vCPUs (AMD EPYC).", "Our DFT code, r²SCAN single point with band energies (5 atoms, 240 k-points, bands at 4 k-points): 5 s on 4 vCPUs (AMD EPYC).", "Our DFT code, r²SCAN DFPT Γ-point phonons, permittivity and Born charges with their ground state (5 atoms, 243 k-points, 1,125-point k-mesh for the density and further k-points of its own for the field's response): 39 s on 16 vCPUs (AMD EPYC).", "pydefect, finite-size charge corrections, 20 runs: 2 to 3 s each on 4 vCPUs (AMD EPYC), summing to 50 s.", "Its runs, timed or not, include those on the perfect crystal, and any on an element, but not those behind its hull of competing phases."]}}